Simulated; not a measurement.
{"formula": "AgAsSeS", "space_group": "Pm", "property": "lattice thermal conductivity", "of": {"temperature_K": 300}, "method": {"name": "the phonons' Boltzmann equation with three-phonon, four-phonon and isotope scattering but none by electrons, and wave-like tunnelling between branches, on forces from r²SCAN", "program": "The DFT code, phono3py 4.13 and FourPhonon 1.3, with our own scripts for the force constants", "known_error": "In our tests near 300 K, some in PBEsol, crystals that were too anharmonic for this method or had imaginary modes came out at 0.3 to 4 times the measured value."}, "notes": ["Se and S are ordered here on sites with like surroundings, over which a real sample may mix them at random. The conductivity is the ordered model's. Scattering by disorder is left out, so the disordered alloy's may be several times lower, above all where it mixes unlike masses.", "In r²SCAN the crystal has no gap, or one of under 0.1 eV. Heat that electrons carry, which is most of a good metal's, is left out, and so is their scattering of phonons. In our test, InAs, InSb and black phosphorus, whose calculated gaps are under 0.1 eV, came within 13% of their measured conductivities. Cu, TiC and θ-TaN came within 15% of the lattice's part in published calculations that have that scattering, but W was 4 times as high. Al was about 2 to 3.5 times as high as published even without it. TiN, HfN, TaC and NbC, which were checked for their high values, were 4 to 9 times as high as published lattice parts.", "The supercells' electrons are smeared by 0.2 eV, which weakens any anomaly that comes from the Fermi surface.", "Wavevectors q are in the reciprocal axes of the conventional cell.", "The remaining notes are on the crystal's structure and ground state.", "r²SCAN puts Cu's and Ag's filled d levels too high, so such a compound's gap is typically 0.6 to 1.1 eV too narrow, and can close."], "caution": "Some of these results are doubtful; see the notes after them.", "values": {"conductivity_W_per_m_K": null}, "structure": {"cell": {"a": 3.994, "b": 3.764, "c": 5.938, "beta": 94.25}, "sites": [["Ag", "1a", 0, 0, 0], ["As", "1b", 0.5032, 0.5, 0.538], ["Se", "1a", 0.0914, 0, 0.4492], ["S", "1b", 0.5257, 0.5, 0.9071]], "relaxed_in": "r²SCAN", "starting_structure": "a calculated one from the Alexandria database"}, "ground_state": {"method": "r²SCAN", "program": "dft", "energy_above_hull_meV_per_atom": 23, "magnetic_order": "none"}, "notes_on_the_results": {"notes": ["The conductivity isn't settled, since at 300 K the calculated widths of its phonons are on average 22.6% of their frequencies, counting none as over 100%, and we trust this perturbation theory only up to 8%. Without four-phonon scattering, whose calculated rates are unsure once they are so high, the mean width would be 12.8%. The fitted force constants give no imaginary phonon.", "The solution itself came to 0.45 W/(m K), as a mean over directions. That and the figures below may be far off, and count as no values. In our tests, crystals that were too anharmonic mostly came out at 0.4 to 0.9 times their measured conductivities, but CuI at 4 times. The force constants were fitted to the forces in 250 randomly displaced supercells, without the long-range forces of Born charges, which need a gap.", "By direction, the solution came to 0.42 W/(m K) along a, 0.62 along b and 0.29 along c, and its principal values are 0.27, 0.45 and 0.62. The lowest lies 19° from c.", "The heat capacity is 1.77 MJ/(m³ K). In displacements as large as classical thermal motion's, the cubic forces are 22% of the harmonic ones. The strongest bonds set that figure, which says little of a loosely held atom. Over all the modes, most of which carry little heat, the phonons' widths are on average 22.6% of their frequencies, and would be 12.8% without four-phonon scattering. Four-phonon collisions make 38% of the scattering of those that carry the heat.", "Half of the heat is carried by phonons below 62 cm⁻¹, and nine tenths below 215, in a spectrum that reaches 405 and whose widest gap runs from 241 to 373. Half is carried by free paths of over 0.81 nm, in modes that hold 5.5% of the heat capacity. Half is carried by phonons that are faster than 1.4 km/s, and half by those that live longer than 0.61 ps. These medians follow whichever modes still carry the heat, so more scattering can raise them. Those figures are of the mean over directions. In the worst one, half of the heat is carried by modes that hold 0.19% of the heat capacity, and the carriers' velocities have a median component that way of 1.1 km/s, and their lifetimes a median of 2.4 ps. In the best, those are 5.1%, 1.3 km/s and 0.47 ps.", "By frequency, in steps of 25 cm⁻¹ from zero, the shares of the heat are 28, 15, 18, 10, 4, 4, 3, 4, 7 and 2%, with 5% above 250. By branch, counted from the lowest at each wavevector, the first 6 carry 14, 16, 14, 11, 13 and 6%, and the other 6 together 27%.", "These are the 8 modes with the largest shares of the heat on this mesh of 3,553 wavevectors, each with its number of equivalent wavevectors, its frequency, speed and lifetime, and their joint share: branch 3 at q = (0, 0, 1/11), ×2, 17 cm⁻¹, 3.3 km/s, 13 ps, 3.0%; branch 1 at q = (0, 0, 1/11), ×2, 7 cm⁻¹, 1.3 km/s, 46 ps, 1.7%; branch 2 at q = (0, 0, 1/11), ×2, 7 cm⁻¹, 1.3 km/s, 45 ps, 1.5%; branch 1 at q = (1/17, 0, 0), ×2, 7 cm⁻¹, 1.6 km/s, 29 ps, 1.4%; branch 3 at q = (1/17, 0, 0), ×2, 16 cm⁻¹, 3.2 km/s, 7.0 ps, 1.4%; branch 1 at q = (1/17, 1/19, 0), ×4, 9 cm⁻¹, 1.5 km/s, 14 ps, 1.0%; branch 1 at q = (0, 1/19, 0), ×2, 7 cm⁻¹, 1.7 km/s, 20 ps, 1.0%; branch 3 at q = (1/17, 0, −1/11), ×2, 19 cm⁻¹, 2.7 km/s, 6.2 ps, 0.8%. The modes nearest Γ also stand for the longer waves that the mesh misses, so their shares, and those of the lowest frequencies, depend on the mesh. The four-phonon rates are sampled at random, so the lifetime and share of a mode that is scattered mostly that way can be far off.", "It would be 45% higher without four-phonon scattering, the same with one isotope of each element, and the same by relaxation times, which treat every collision as resisting the flow. Tunnelling between modes gives 44% of it, or 0.20 W/(m K), which is left out of the shares of the heat above. Our own correction for the longest sound waves, which phono3py's mesh samples poorly, gives 4% of the conductivity. In grains of 100 nm, whose walls scatter every phonon, it is 0.43 W/(m K), or 96% as much. That includes 0.20 W/(m K) of tunnelling, which was calculated again with the walls' scattering added to the modes' widths. Of the heat in those grains, tunnelling aside, half is carried below 67 cm⁻¹ and nine tenths below 217, and the lowest three branches carry 40%. With tunnelling, the conductivity within such a grain is 0.41 W/(m K) along a, 0.61 along b and 0.26 along c. Tunnelling isn't calculated again for the mean values without four-phonon scattering and with one isotope of each element, but is held at 0.20 W/(m K).", "By the fitted force constants, the lowest optical mode at Γ is 35 cm⁻¹, moving the atoms mostly along b, with 58% of its kinetic energy on Ag, 28% on Se and 14% on As; and the lowest mode of the waves that double the cell, at q = (0, 1/2, 0), is 19 cm⁻¹, with 62% of its kinetic energy on S, 22% on Ag and 16% on As. Under 40 cm⁻¹ the fit can be off by tens of cm⁻¹, and can hide a weak instability. A mode can be low because its atoms are heavy, so these shares needn't show which atom is held most loosely.", "At 300 K its phonons are strongly damped. Heat then also shifts their frequencies, which is left out, and can change the value by a third or more.", "A separate calculation of its harmonic spectrum, by frozen waves, found no imaginary mode at its own wavevectors."]}, "run_times": {"this_property": ["Drawing of randomly displaced supercells: 2 s on 4 vCPUs (AMD EPYC).", "r²SCAN single point, 236 runs: from 10 s (16 atoms, 63 k-points) to 50 s (32 atoms, 80 k-points) on 16 vCPUs, summing to 73 min.", "r²SCAN single point, 18 runs (16 atoms): from 23 s to 31 s (both of those: 45 k-points) on 4 vCPUs (AMD EPYC), summing to 8.2 min.", "phono3py and FourPhonon, phonon Boltzmann transport with three-phonon scattering and randomly sampled four-phonon processes, after a fit of force constants to given forces (4 atoms, 3,553 three-phonon q-points): 5.8 min on 16 vCPUs (AMD EPYC).", "Together these used 22 vCPU-hours."]}}